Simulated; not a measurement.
{"formula": "MgV2O6", "space_group": "C2/m", "property": "relaxed structure and ground state", "method": {"name": "optB88-vdW", "program": "VASP 6.6.1", "in_general": "The crystal is relaxed with density functional theory in VASP, a plane-wave PAW code, using optB88-vdW, a nonlocal van der Waals functional, with spin. DFT starts from a learned potential's guess (PET-MAD or PET-OMat) where that lies near the starting structure, and from the starting structure too where the guess goes far. A few collinear magnetic orders are tried wherever a moment survives, and the relaxation keeps the starting symmetry unless such an order lowers it. All this is at 0 K, for perfectly ordered crystals, without zero-point energy, spin–orbit coupling or a Hubbard U. VASP gives the energies, forces and stresses, and our own optimiser moves the atoms and the cell, with the stress corrected for the finite cutoff."}, "structure": {"cell": {"a": 9.391, "b": 3.456, "c": 6.796, "beta": 112.35}, "sites": [["Mg", "2a", 0, 0, 0], ["V", "4i", 0.1919, 0, 0.6567], ["O", "4i", 0.0381, 0, 0.7243], ["O", "4i", 0.311, 0, 0.439], ["O", "4i", 0.3477, 0, 0.8861]], "relaxed_in": "optB88-vdW", "starting_structure": "a measured one from the Crystallography Open Database", "before_relaxation": {"space_group": "C2/m", "cell": {"a": 9.279, "b": 3.502, "c": 6.731, "beta": 111.77}, "sites": [["Mg", "2a", 0, 0, 0], ["V", "4i", 0.1949, 0, 0.6564], ["O", "4i", 0.0393, 0, 0.7236], ["O", "4i", 0.307, 0, 0.4348], ["O", "4i", 0.3483, 0, 0.8867]]}}, "values": {"volume_Å3_per_atom": 11.33, "density_g_per_cm3": 3.62, "formation_energy_eV_per_atom": -2.704, "band_gap_eV": 2.56, "least_direct_gap_eV": 2.58, "magnetic_order": "none"}, "measured": ["Measured at an unlisted temperature: a = 9.279 Å, b = 3.502 Å, c = 6.731 Å and β = 111.77° (Ng and Calvo, Canadian Journal of Chemistry 50, 3619, 1972; COD 1522587). The relaxed volume is 0.4% larger. In the measured cell, the relaxed fractional coordinates put every atom within 0.04 Å of its measured place."], "notes_on_the_results": {"notes": ["Relaxed MgV₂O₆: space group C2/m, 9 atoms in the primitive cell, 11.33 Å³ per atom, 3.62 g/cm³", "Neighbours: Mg has 6 O (2 at 2.04 and 4 at 2.19 Å) [MgO₆ octahedron, angles 76 to 104°]. V has 5 O (4 at 1.67 to 1.84 and 1 at 2.17 Å) [distorted VO₅ square pyramid; 1 more O at 2.67 Å]. O1 has 1 V at 1.67 Å and 1 Mg at 2.04 Å. O2 has 3 V (2 at 1.84 and 1 at 2.17 Å, the nearest two 139° apart). O3 has 1 V at 1.68 Å and 2 Mg at 2.19 Å. The shortest V–V distance is 3.24 Å, Mg–V 3.42 Å and Mg–Mg 3.46 Å.", "DFT ends in this structure both from the starting structure and from a learned potential's guess.", "Formation energy: −2.704 eV per atom, from hcp Mg (space group P6_3/mmc), bcc V (space group Im-3m) and O₂ molecules.", "Magnetism: no moments survive from a start with parallel spins.", "Band gap (optB88-vdW): 2.56 eV, indirect, from a point near k = (0.47, 0.36, 0.35) to a point near k = (0.62, 0.39, −0.63). At their nearest, the two edges' k-points lie 0.12 Å⁻¹ apart. The least direct gap is 2.58 eV, at a point near k = (0.52, 0.39, −0.59). Here k is in the reciprocal axes of the conventional cell."]}, "run_times": {"this_calculation": ["VASP, optB88-vdW single point, 3 runs (9 atoms): from 55 s (60 k-points, spin-polarised, light settings) to 96 s (240 k-points) on 16 vCPUs, summing to 3.5 min.", "The learned potential PET-OMat, finite-difference Hessian to precondition DFT's relaxation, 3 runs (9 atoms): 9 to 11 s each on 4 vCPUs (AMD EPYC), summing to 30 s.", "VASP, optB88-vdW relaxation, 3 runs (9 atoms): from 1.7 min (60 k-points, 3 steps) to 15 min (50 k-points, 24 steps) on 16 vCPUs (AMD EPYC), summing to 18 min.", "VASP, optB88-vdW single point with band energies (9 atoms, 108 k-points, bands at 325 k-points): 2.8 min on 16 vCPUs (AMD EPYC).", "Together these used 6.6 vCPU-hours."]}}